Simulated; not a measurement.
{"conductor": "NiSi (MnP type)", "space_group": "Pnma", "boundary": "(011) twin boundary", "disorientation_deg": 62, "series": ["The resistance of grain boundaries in NiSi (MnP type): twins by 180° about the boundary's normal", "The resistance of the (011) twin boundary in MnP type conductors"], "method": "Landauer transmission at zero bias between two semi-infinite perfect crystals, from plane-wave PAW DFT in our DFT code, in r²SCAN, PBEsol and LAK (the meta-GGA of Lebeda, Aschebrock and Kümmel), all on one structure. The junction's potential comes from a slab of 140 atoms, with about 15 Å or more of each crystal, k-points that span 38 Å or more, a Gaussian smearing of 0.1 eV and no search for lower electronic states. The program then solved that slab again with Fermi–Dirac occupations at 300 K, on k-points that it chose for an error of 1% in the resistance (117 inequivalent ones in r²SCAN, where the table of runs counts the first run's). Each crystal's potential comes from a bulk run of its own. The plane waves fade out smoothly around 480 eV in r²SCAN, 360 eV in PBEsol and 570 eV in LAK. The conductance per area, G, is averaged over the electrons' energies at 300 K, with the atoms at rest, and is summed over 710 inequivalent k-points in r²SCAN, which the program refined. With G₁ and G₂ the perfect crystals' ballistic conductances, the specific resistance is 1/G − (1/G₁ + 1/G₂)/2, a formula that takes the arriving electrons' directions to be randomised. 1 fΩ m² is 10⁻¹⁵ Ω m².", "structure_found_by": "The clean boundary is flat, ordered and at 0 K. 854 trials on interatomic potentials, ranked by the learned potential PET-MAD, proposed its forms, at the crystal's own composition. r²SCAN relaxed the best in a periodic bicrystal, whose boundaries are about 14 Å apart, and this is the lowest that ended soundly, or the simplest that ties with it. It was then set between two perfect crystals at r²SCAN's lattice, which were held at the offset of that bicrystal's grains, and r²SCAN relaxed the 20 Å between them again, in a slab with about 7 Å or more of each.", "tests": "On 15 ordered grain boundaries in 11 conductors, 25 Å of each crystal in the slab changed the resistance by at most 0.5%. Relaxing a region about 10 Å thicker around each of those boundaries changed its resistance by at most 2%. As a second code, SIESTA with TBtrans repeated 200 of our smaller ordered boundaries in PBEsol, on the same structures and by the same formula. Of those, 95 had a guest, and 183 were drawn at random. It gave no result on 2 more. Our DFT code's whole resistance differed from SIESTA's by a median 1.3%, and by at most 20%.", "lab_check": "We found no usable measurement of the resistance of a boundary or fault in such a compound. On elemental metals' clean boundaries this method missed its lab check, as in earlier studies, since real polycrystals resisted up to several times as much.", "results": {"r²SCAN": {"specific_resistance_fOhm_m2": 1.83, "conductance_per_fOhm_m2": 0.2771, "perfect_crystal's_ballistic_conductance_per_fOhm_m2": 0.563, "percent_of_channels_reflected": 50.8, "program's_estimate_of_the_k_sum's_error_in_the_conductance_percent": 0.7}, "PBEsol": {"specific_resistance_fOhm_m2": 1.77, "conductance_per_fOhm_m2": 0.2836, "perfect_crystal's_ballistic_conductance_per_fOhm_m2": 0.57, "percent_of_channels_reflected": 50.2, "program's_estimate_of_the_k_sum's_error_in_the_conductance_percent": 0.6}, "LAK": {"specific_resistance_fOhm_m2": 1.88, "conductance_per_fOhm_m2": 0.2724, "perfect_crystal's_ballistic_conductance_per_fOhm_m2": 0.56, "percent_of_channels_reflected": 51.3, "program's_estimate_of_the_k_sum's_error_in_the_conductance_percent": 0.6}}, "range_across_methods_as_percent_of_their_mean": 6.1, "resistivity_that_one_such_boundary_across_a_line_every_10_nm_would_add_uOhm_cm": {"r²SCAN": 18.3, "PBEsol": 17.7, "LAK": 18.8}, "copper_calculated_likewise": {"boundary": "Σ5 (210)[001] symmetric tilt boundary", "specific_resistance_fOhm_m2": {"r²SCAN": 0.142, "PBEsol": 0.14, "LAK": 0.146}, "this_boundary's_over_that": {"r²SCAN": 13, "PBEsol": 13, "LAK": 13}}, "the_boundary": {"about": "In r²SCAN, for the clean boundary in the periodic bicrystal. A bond joins unlike atoms within 2.94 Å. An atom is disturbed if its neighbours lie, as a root mean square, over a tenth of the shortest bond from their places in either grain.", "lattice_constants_A": [5.111, 3.345, 5.569], "energy_J_m2": 0.279, "excess_volume_A3_per_A2": 0.04, "repeat's_area_A2": 33.2, "the_boundary's_plane_is": "a glide plane", "disturbed_atoms_per_nm2": 12.0, "net_bonds_missing_per_nm2": 0.0, "shortest_distances_A": {"bicrystal": {"Ni–Ni": 2.6, "Ni–Si": 2.22, "Si–Si": 2.59}, "bulk": {"Ni–Ni": 2.64, "Ni–Si": 2.26, "Si–Si": 2.65}}}, "its_electrons": {"method": "r²SCAN", "percent_reflected_at_0.15_eV_below_the_Fermi_level_at_it_and_0.15_eV_above": [51, 50, 51], "least_and_most_Bader_charge_e": {"between_the_crystals": {"Si": [0.48, 0.55], "Ni": [-0.65, -0.36]}, "in_the_lower_crystal": {"Si": 0.53, "Ni": -0.53}}}, "structure": {"repeat_in_the_plane_A": [[5.111, 0.0, 0.0], [0.0, 6.4961, 0.0]], "lower_crystal": {"fills_the_heights_below_A": 4.319, "vectors_A": [[5.111, 0.0, 0.0], [0.0, 6.4961, 0.0], [0.0, 1.7221, 2.8673]], "atoms_A": [["Ni", 3.873, 1.153, 8.445], ["Ni", 6.35, 4.401, 8.445], ["Ni", 8.905, 3.817, 8.795], ["Ni", 6.428, 0.569, 8.795], ["Si", 4.747, 4.044, 6.709], ["Si", 5.475, 2.518, 9.576], ["Si", 8.03, 0.927, 10.532], ["Si", 7.303, 2.453, 7.664]]}, "atoms_between_A": [["Si", 2.921, 3.965, 4.798], ["Si", 2.19, 0.717, 4.798], ["Ni", 3.871, 5.913, 5.584], ["Ni", 1.24, 2.665, 5.584], ["Ni", 3.795, 2.078, 5.921], ["Ni", 1.316, 5.326, 5.921], ["Si", 0.367, 0.778, 6.706], ["Si", 4.744, 4.026, 6.706], ["Si", 2.916, 5.676, 7.665], ["Si", 2.195, 2.428, 7.665], ["Ni", 1.238, 4.374, 8.438], ["Ni", 3.873, 1.126, 8.438], ["Ni", 1.316, 0.548, 8.792], ["Ni", 3.795, 3.796, 8.792], ["Si", 4.746, 5.743, 9.583], ["Si", 0.365, 2.495, 9.583], ["Si", 2.205, 4.154, 10.527], ["Si", 2.906, 0.906, 10.527], ["Ni", 1.241, 6.085, 11.304], ["Ni", 3.87, 2.837, 11.304], ["Ni", 3.774, 5.534, 11.683], ["Ni", 1.337, 2.286, 11.683], ["Si", 0.293, 4.208, 12.413], ["Si", 4.818, 0.96, 12.413], ["Si", 2.157, 5.738, 13.422], ["Si", 2.954, 2.49, 13.422], ["Ni", 3.833, 0.522, 14.373], ["Ni", 1.278, 3.77, 14.373], ["Ni", 1.278, 1.165, 14.373], ["Ni", 3.833, 4.414, 14.373], ["Si", 0.399, 5.738, 15.324], ["Si", 4.712, 2.49, 15.324], ["Si", 2.848, 0.96, 16.333], ["Si", 2.263, 4.208, 16.333], ["Ni", 3.892, 5.534, 17.063], ["Ni", 1.219, 2.286, 17.063], ["Ni", 1.315, 6.085, 17.442], ["Ni", 3.796, 2.837, 17.442], ["Si", 4.761, 0.906, 18.219], ["Si", 0.35, 4.154, 18.219], ["Si", 2.191, 2.495, 19.164], ["Si", 2.92, 5.743, 19.164], ["Ni", 1.239, 0.548, 19.954], ["Ni", 3.872, 3.796, 19.954], ["Ni", 1.318, 4.374, 20.308], ["Ni", 3.793, 1.126, 20.308], ["Si", 0.361, 2.428, 21.081], ["Si", 4.75, 5.676, 21.081], ["Si", 2.189, 0.778, 22.04], ["Si", 2.922, 4.026, 22.04], ["Ni", 1.24, 5.326, 22.825], ["Ni", 3.871, 2.078, 22.825], ["Ni", 1.316, 2.665, 23.162], ["Ni", 3.795, 5.913, 23.162], ["Si", 4.745, 3.965, 23.948], ["Si", 0.366, 0.717, 23.948]], "upper_crystal": {"fills_the_heights_above_A": 24.427, "vectors_A": [[-5.111, 0.0, 0.0], [0.0, -6.4961, 0.0], [0.0, -1.7221, 2.8673]], "atoms_A": [["Ni", 1.239, 5.343, 22.818], ["Ni", -1.239, 2.095, 22.818], ["Ni", -3.794, 2.679, 23.168], ["Ni", -1.317, 5.927, 23.168], ["Si", 0.364, 2.453, 21.082], ["Si", -0.364, 3.979, 23.949], ["Si", -2.919, 5.57, 24.905], ["Si", -2.192, 4.044, 22.037]]}}, "run_times": ["r²SCAN relaxation between two leads, in our DFT code (96 atoms): 15 s on one H200.", "r²SCAN transmission in our DFT code (140 atoms): 180 s on one H200.", "PBEsol transmission in our DFT code (140 atoms): 157 s on one H200.", "LAK transmission in our DFT code (140 atoms): 235 s on one H200."]}